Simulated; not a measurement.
{"formula": "KF·2H2O", "space_group": "Pmc2_1", "property": "lattice thermal conductivity", "of": {"temperature_K": 600}, "method": {"name": "the phonons' Boltzmann equation with three-phonon, four-phonon and isotope scattering, and wave-like tunnelling between branches, on forces from r²SCAN+rVV10", "program": "The DFT code, phono3py 4.13 and FourPhonon 1.3, with our own scripts for the force constants", "known_error": "In our tests near 300 K, some in PBEsol, crystals that were too anharmonic for this method or had imaginary modes came out at 0.3 to 4 times the measured value."}, "notes": ["The crystal is taken as perfectly ordered, and any mixing of its elements on one kind of site, as in a solid solution, would usually lower the conductivity, and greatly if their masses differ widely.", "An element's sites are numbered in the order in which the structure lists them.", "Wavevectors q are in the reciprocal axes of the conventional cell.", "The remaining notes are on the crystal's structure and ground state.", "The gap in r²SCAN+rVV10 is typically 20 to 30% too narrow, by our tests."], "caution": "Some of these results are doubtful; see the notes after them.", "structure": {"cell": {"a": 4.054, "b": 5.099, "c": 8.654}, "sites": [["K", "2a", 0, 0.1093, 0], ["O", "2a", 0, 0.3009, 0.2903], ["O", "2b", 0.5, 0.2068, 0.6048], ["H", "2b", 0.5, 0.2739, 0.7106], ["H", "2b", 0.5, 0.3621, 0.5386], ["H", "4c", 0.1906, 0.4054, 0.3228], ["F", "2b", 0.5, 0.4028, 0.893]], "relaxed_in": "r²SCAN+rVV10", "starting_structure": "a calculated one from the Materials Project"}, "values": {"conductivity_W_per_m_K": null}, "ground_state": {"method": "r²SCAN+rVV10", "program": "dft", "energy_above_hull_meV_per_atom": 0, "magnetic_order": "none"}, "notes_on_the_results": {"notes": ["The conductivity isn't settled, since in displacements as large as thermal motion's at 600 K the cubic forces are 34.5% of the harmonic ones, and we trust force constants of the lattice at rest only up to 30%. The fitted force constants give no imaginary phonon.", "Its phonons' widths are on average 49.8% of their frequencies, counting none as over 100%, where we trust this perturbation theory only up to 8%. Without four-phonon scattering, whose calculated rates are unsure once they are so high, the mean width would be 11.1%. Much of the heat would pass by tunnelling between modes, which this method overestimates in a crystal of weakly bound layers, chains or molecules. The solution itself came to 3.45 W/(m K), as a mean over directions. That and the figures below may be far off, and count as no values. In our tests, crystals that were too anharmonic mostly came out at 0.4 to 0.9 times their measured conductivities, but CuI at 4 times. The force constants were fitted to the forces in 86 randomly displaced supercells, with Born charges found by perturbation theory with r²SCAN.", "By direction, the solution came to 3.49 W/(m K) along a, 3.35 along b and 3.52 along c. The lowest isn't settled, since much of it is tunnelling between modes, which this method overestimates across weakly bound layers or chains.", "The heat capacity is 2.66 MJ/(m³ K). In displacements as large as classical thermal motion's, the cubic forces are 35% of the harmonic ones. The strongest bonds set that figure, which says little of a loosely held atom. Over all the modes, most of which carry little heat, the phonons' widths are on average 49.8% of their frequencies, and would be 11.1% without four-phonon scattering. Four-phonon collisions make 58% of the scattering of those that carry the heat.", "Half of the heat is carried by phonons below 53 cm⁻¹, and nine tenths below 130, in a spectrum that reaches 3596 and whose widest gap runs from 1737 to 3421. Half is carried by free paths of over 1.4 nm, in modes that hold 1.3% of the heat capacity. Half is carried by phonons that are faster than 2.0 km/s, and half by those that live longer than 0.52 ps. These medians follow whichever modes still carry the heat, so more scattering can raise them.", "By frequency, in steps of 20 cm⁻¹ from zero, the shares of the heat are 7, 30, 19, 15, 10, 6, 5, 3 and 1%, with 5% above 180. By branch, counted from the lowest at each wavevector, the first 6 carry 19, 18, 22, 8, 11 and 4%, and the other 42 together 17%.", "These are the 8 modes with the largest shares of the heat on this mesh of 495 wavevectors, each with its number of equivalent wavevectors, its frequency, speed and lifetime, and their joint share: branch 3 at q = (0, 0, 1/5), ×2, 34 cm⁻¹, 4.2 km/s, 3.7 ps, 4.8%; branch 3 at q = (1/11, 0, 0), ×2, 36 cm⁻¹, 4.7 km/s, 2.8 ps, 4.3%; branch 3 at q = (1/11, 0, 1/5), ×4, 46 cm⁻¹, 4.1 km/s, 1.4 ps, 2.8%; branch 3 at q = (0, 1/9, 0), ×2, 32 cm⁻¹, 4.3 km/s, 1.9 ps, 2.4%; branch 1 at q = (1/11, 1/9, 1/5), ×8, 22 cm⁻¹, 2.0 km/s, 2.4 ps, 2.0%; branch 3 at q = (1/11, 1/9, 0), ×4, 49 cm⁻¹, 4.5 km/s, 0.75 ps, 1.8%; branch 2 at q = (1/11, 0, 0), ×2, 18 cm⁻¹, 2.4 km/s, 3.8 ps, 1.6%; branch 1 at q = (1/11, 0, 1/5), ×4, 23 cm⁻¹, 2.1 km/s, 2.4 ps, 1.3%. The modes nearest Γ also stand for the longer waves that the mesh misses, so their shares, and those of the lowest frequencies, depend on the mesh. The four-phonon rates are sampled at random, so the lifetime and share of a mode that is scattered mostly that way can be far off.", "It would be 13% higher without four-phonon scattering, the same with one isotope of each element, and the same by relaxation times. Tunnelling between modes gives 93% of it, or 3.2 W/(m K), which is left out of the shares of the heat above. In grains of 100 nm, whose walls scatter every phonon, it is 3.44 W/(m K), or 100% as much. Of the heat in those grains, tunnelling aside, half is carried below 55 cm⁻¹ and nine tenths below 132, and the lowest three branches carry 58%. Tunnelling isn't calculated again for the mean values without four-phonon scattering, with one isotope of each element and in grains, but is held at 3.2 W/(m K).", "By the fitted force constants, the lowest optical mode at Γ is 42 cm⁻¹, moving the atoms mostly along a, with 46% of its kinetic energy on K, 30% on O (18% on O2 and 12% on O1) and 21% on F; and the lowest mode of the waves that double the cell, at q = (0, 0, 1/2), is 29 cm⁻¹, moving the atoms mostly along a, with 44% of its kinetic energy on K, 32% on O (17% on O2 and 15% on O1) and 20% on F. Under 40 cm⁻¹ the fit can be off by tens of cm⁻¹, and can hide a weak instability.", "At 600 K its phonons are strongly damped. Heat then also shifts their frequencies, which is left out, and can change the value by a third or more. The widths and the four-phonon share may be too high, and the conductivity too low, since the crystal has stiff bonds, with phonons up to 3596 cm⁻¹, and where such bonds swing, as in a molecular ion, this method can overstate four-phonon scattering. Hydrogen's zero-point motion is large, and its effect on the force constants is left out. In our test, r²SCAN gave LiH 1.5 times its measured conductivity, and NaH 3 times a pressed pellet's.", "In its harmonic spectrum, by frozen waves, a mode at Γ or on the zone's boundary is too soft, beside the calculation's noise, to be sure of its frequency or that it's real."]}, "run_times": {"this_property": ["Drawing of randomly displaced supercells: 2 s on 4 vCPUs (AMD EPYC).", "r²SCAN+rVV10 single point, 88 runs: from 4 s (48 atoms, 2×2×2 k-mesh) to 18 s (80 atoms, 2×2×2 k-mesh) on 16 vCPUs, summing to 13 min.", "r²SCAN+rVV10 single point, 2 runs (48 atoms, 6 k-points): 11 to 13 s each on 4 vCPUs (AMD EPYC).", "r²SCAN DFPT permittivity and Born charges with their ground state (16 atoms, 48 k-points, further k-points of its own for the field's response): 10 s on 16 vCPUs (AMD EPYC).", "phono3py and FourPhonon, phonon Boltzmann transport with three-phonon scattering and randomly sampled four-phonon processes, after a fit of force constants to given forces (16 atoms, 495 three-phonon q-points): 5.2 min on 16 vCPUs (Intel Xeon).", "Together these used 4.9 vCPU-hours."]}}